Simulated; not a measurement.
{"formula": "Cs2YbIBrCl2", "space_group": "I4mm", "property": "refractive index and optical absorption", "method": {"name": "r²SCAN+rVV10 by independent particles, moved to HSE06's gap, without excitons, local fields, phonons or spin–orbit coupling", "program": "dft", "known_error": "We have no test on compounds of ytterbium, and in our tests on 54 other crystals with direct gaps over 1.2 eV, it missed the refractive index measured below the gap by 3% on average."}, "notes": ["The onsets share the error of HSE06's gap. In our tests on two compounds of divalent ytterbium, HSE06's gap without spin–orbit coupling was 0.3 and 0.85 eV narrower than the measured one.", "HSE06 puts ytterbium's filled 4f levels too high, so a gap that starts from them is too narrow, and far too narrow with the coupling.", "The remaining notes are on the crystal's structure and ground state.", "r²SCAN binds trivalent Yb too weakly, by about 0.6 eV for each Yb atom beyond its usual error, and divalent YbCl₂ by 0.4, in our tests against measurement.", "r²SCAN puts ytterbium's filled 4f states too high, so the real gap may be much wider than r²SCAN's.", "With spin–orbit coupling a gap in r²SCAN+rVV10 is usually too narrow, so it needn't be nearer the real one than the gap without."], "caution": "Some of these results are doubtful; see the notes after them.", "structure": {"cell": {"a": 5.394, "c": 18.359}, "sites": [["Cs", "2a", 0, 0, 0], ["Cs", "2a", 0, 0, 0.2697], ["Yb", "2a", 0, 0, 0.6274], ["I", "2a", 0, 0, 0.7979], ["Br", "2a", 0, 0, 0.4723], ["Cl", "4b", 0, 0.5, 0.1315]], "relaxed_in": "r²SCAN+rVV10", "starting_structure": "a calculated one from the Open Quantum Materials Database"}, "values": {"refractive_index_at_long_wavelengths": 1.7, "electronic_permittivity": 2.89, "refractive_index_at_589_nm": 1.73, "refractive_index_at_589_nm_by_polarisation": {"across c": 1.73, "along c": 1.74}, "birefringence_at_long_wavelengths": 0.006, "birefringence_at_589_nm": 0.003, "abbe_number": 25, "onset_of_direct_absorption_at_1_per_μm_eV": 3.42, "onset_above_band_gap_eV": 0.26, "onset_of_direct_absorption_at_10_per_μm_eV": 4.06, "direct_absorption_at_589_nm_per_μm": 0, "efficiency_of_an_ideal_solar_cell_0.5_μm_thick_by_direct_absorption_percent": 1.7}, "ground_state": {"method": "r²SCAN+rVV10", "program": "dft", "energy_above_hull_meV_per_atom": 3, "magnetic_order": "none"}, "notes_on_the_results": {"notes": ["The shift to HSE06's gap, of 2.10 eV, is probably set by d or f levels. It would then be false for the other transitions, and this spectrum far from the real one.", "Every transition is moved up by 2.10 eV, which makes the least direct gap 3.15 eV, as in HSE06. That is also its band gap.", "The transition across r²SCAN+rVV10's least direct gap, at Γ, is weak: its Kane energy 2|p|²/m is 0.04 eV, as a mean over polarisations (0.03 across c and 0.05 along c). That is summed over the 3 transitions within about 0.03 eV of the lowest. No transition at that point up to 3.0 eV higher has a mean Kane energy of 1 eV.", "Some polarisation reaches 1 per μm at 3.41 eV, and at 3.70 eV all of them do, a spread of 0.29 eV. By axis, it is first reached at 3.41 eV across c and 3.70 eV along c.", "Up to 10 eV, the mean ε₂, smoothed by 0.1 eV, has peaks of 1.2 at 4.2 eV, 0.40 at 6.4 eV and 3.5 at 8.4 eV.", "Sunlight (AM1.5G) offers 1.2 mA/cm² above the band gap of 3.15 eV, of which a film 500 nm thick on a mirror, with no reflection at its front, absorbs 0.7. With only the radiative loss of a perfect absorber with that gap, a film's efficiency would be 1.7%. That is as uncertain as the absorption near the edge.", "The shift exceeds the gap that it corrects, so the strength of the absorption near the edge is uncertain. If p, d or f levels of I form a band edge, spin–orbit coupling mixes them, which can brighten a weak or forbidden transition, though not one that parity forbids, and can shrink the spread between polarisations. r²SCAN+rVV10 misplaces the f levels of Yb, so the transitions from or to them are unreliable.", "Spin–orbit coupling, which is left out, narrows the least direct gap by 0.63 eV, and may move the onsets by as much. The Abbe number would be lower, with the edge so near to blue light. A solar cell's efficiency could be far from this one."]}, "run_times": {"this_property": ["HSE06 single point with band energies (7 atoms, 75 k-points, bands at 4 k-points): 2.8 min on 16 vCPUs (Intel Xeon).", "r²SCAN+rVV10 single point with independent-particle optics (7 atoms, 64 k-points, 91 bands, k·p interpolation between the k-points): 49 s on 4 vCPUs (Intel Xeon).", "r²SCAN+rVV10 single point with independent-particle optics (7 atoms, 64 k-points, 1 k-point for the optics, 18 empty bands): 50 s on 4 vCPUs (Intel Xeon).", "Together these used 51 vCPU-minutes."]}}